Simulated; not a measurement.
{"formula": "Mg2PtGe", "space_group": "P6_3/mmc", "property": "band gap", "method": {"name": "HSE06, without phonons or spin–orbit coupling", "program": "dft", "known_error": "In our tests HSE06 closed several narrow gaps, of up to 0.3 eV, and an optical one of 0.75 eV. A zero can also be false where the real crystal has a lower symmetry."}, "structure": {"cell": {"a": 4.383, "c": 8.468}, "sites": [["Mg", "4f", "1/3", "2/3", 0.5832], ["Pt", "2c", "1/3", "2/3", 0.25], ["Ge", "2b", 0, 0, 0.25]], "relaxed_in": "r²SCAN", "starting_structure": "a calculated one, made by putting other elements into a structure from the Materials Project or the Crystallography Open Database and relaxing it with the learned potential PET-OMat"}, "values": {"band_gap_eV": 0.0, "band_gap_with_spin_orbit_eV": null}, "ground_state": {"method": "r²SCAN", "program": "dft", "energy_above_hull_meV_per_atom": 11, "band_gap_eV": 0.0, "band_gap_with_spin_orbit_eV": 0.0, "magnetic_order": "none"}, "notes_on_the_results": {"notes": ["HSE06 with spin–orbit coupling wasn't run, since so plain a metal would have no gap with it either."]}, "run_times": {"this_property": ["HSE06 single point with band energies (8 atoms, 144 k-points, bands at 3 k-points): 46 s on 16 vCPUs (AMD EPYC)."]}}